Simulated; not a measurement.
{"formula": "Li4CoPtO6", "space_group": "C2", "property": "orbital make-up of the electronic states", "method": {"name": "r²SCAN+U (U = 2.3 eV on Co), with Löwdin's projections of the states", "program": "our DFT code", "known_error": "In our tests on eleven compounds of Cr to Ni, VASP's U, which acts on other orbitals than our DFT code's, gave the d states 1 to 9 points more of the valence edge, in one made the lowest empty state another band's, and moved the d states' centre up by up to 0.4 eV and the anion's p down by up to 0.6 in the five where those were compared, while another choice of orbitals often changes a share by 10 to 60% of itself."}, "notes": ["Our DFT code projects the states on free atoms' orbitals, made orthogonal by Löwdin's method, and our own script averages over energy, so counts and shares are approximate.", "A shell's centre is the mean energy of the middle 80% of its filled states, over all its element's atoms, and its marks are the means around their 10% and 90% points. Its count includes its share of the bonds, so a formally empty shell has one too.", "What a shell has below the lowest energy that is counted, as in the 2s bands of N, O and F, is left out, so its count can be short.", "Energies are from the valence-band top, and states are counted down to −12 eV. A shell may have gaps between its marks, so its centre is a mean and needn't be a level. Weight in a distant band can pull a mark far out, and the centre too.", "The U lowers the filled states of the shell that it acts on and raises the empty ones, so these figures depend on its size.", "The shares of the highest filled and the lowest empty state are means over any states that are degenerate with them. Those within 0.3 eV can differ, since a flatter band nearby can outweigh that state.", "The rest of the states lies in shells that aren't named, such as most elements' outer s, or in no orbital, as between the atoms. Most metals' empty p shells aren't projected on, so their neighbours' counts and shares take in part of that weight.", "These states are calculated without spin–orbit coupling, which would split Pt 5d.", "The remaining notes are on the crystal's structure and ground state.", "In our tests on oxides, the gap in r²SCAN with a U missed measured ones by 0.5 eV on average, and was about as often too wide as too narrow.", "r²SCAN+U can choose the wrong magnetic order, or give one to a crystal that really has none."], "caution": "The crystal's structure or ground state is in some doubt; see the notes after the results.", "structure": {"cell": {"a": 5.027, "b": 8.72, "c": 4.995, "beta": 109.59}, "sites": [["Li", "2a", 0, 0, 0], ["Li", "2a", 0, 0.3252, 0], ["Li", "2a", 0, 0.6735, 0], ["Li", "2b", 0, 0.1645, 0.5], ["Co", "2b", 0, 0.8318, 0.5], ["Pt", "2b", 0, 0.4985, 0.5], ["O", "4c", 0.2267, 0.6736, 0.7295], ["O", "4c", 0.2375, 0.8353, 0.275], ["O", "4c", 0.2374, 0.9856, 0.7284]], "relaxed_in": "r²SCAN+U (U = 2.3 eV on Co)", "starting_structure": "a calculated one from the Open Quantum Materials Database"}, "values": {"filled_shells": {"Co 3d": {"electrons_per_atom": 6.9, "centre_eV": -4.03, "lower_mark_eV": -6.5, "upper_mark_eV": -1.3}, "Pt 5d": {"electrons_per_atom": 7.6, "centre_eV": -3.81, "lower_mark_eV": -6.5, "upper_mark_eV": -0.4}, "O 2p": {"electrons_per_atom": 5.1, "centre_eV": -3.35, "lower_mark_eV": -6.2, "upper_mark_eV": -0.9}}, "shares_within_0.3_eV_of_the_valence_band_top_percent": {"O 2p": 60, "Pt 5d": 34, "Co 3d": 3, "the rest": 2}, "shares_within_0.3_eV_of_the_conduction_band_bottom_percent": {"Co 3d": 69, "O 2p": 25, "Pt 5d": 3, "the rest": 3}, "shares_of_the_highest_filled_state_percent": {"O 2p": 63, "Pt 5d": 32, "Co 3d": 3, "the rest": 1}, "shares_of_the_lowest_empty_state_percent": {"Co 3d": 47, "O 2p": 41, "Pt 5d": 3, "the rest": 10}, "other_spins_edge_below_the_valence_band_top_eV": 0.02, "other_spins_edge_above_the_conduction_band_bottom_eV": 0.16, "top_and_bottom_have_opposite_spins": false}, "ground_state": {"method": "r²SCAN+U", "program": "our DFT code", "energy_above_hull_meV_per_atom": 3, "magnetic_order": "ferromagnetic", "kind_of_order_is_decided_in_this_method": false}, "notes_on_the_results": {"notes": ["The remaining notes are on the crystal's structure and ground state.", "The magnetic order is undecided, since the lowest states are too close to rank with confidence.", "The electrons with a U may settle in several states, and this is the lowest that a search found in this cell."]}, "run_times": {"this_property": ["Our DFT code, r²SCAN+U single point with density of states (12 atoms, 6×6×6 k-mesh, 2,028-point k-mesh for the density of states, spin-polarised): 80 s on 16 vCPUs (Intel Xeon)."]}}